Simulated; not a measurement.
{"material": "amorphous SiO₂/largely crystalline HfO₂ with an oxide layer of 50% B and 50% Bi", "family": "dipole layers between amorphous silica and largely crystalline hafnia", "design": {"dopant": "Bi", "codopant": "B", "share": 50}, "added_cations_1e14_per_cm2": {"B": 3.63, "Bi": 3.63}, "method": "Learned potentials made this structure. NEP89 quenched the two films, and PET-MAD relaxed them, and then, with every mass set to 25 u, melted the middle of the stack at 5000 K, held it at 3200 K for 4.5 ps, cooled it to 1400 K in 9 ps and then to 100 K, and relaxed it. r²SCAN at 500 eV (PAW, Γ point, dipole correction) then relaxed it for up to 12 steps, towards 0.12 eV/Å. Atoms tagged 0 stayed where the potentials put them, and those tagged 2 moved as one body. The undoped stacks' and crystalline oxides' values were calculated beforehand in the DFT code, with the same PAW files. A threshold shift is the vacuum step of a blank, which is the same stack with a layer of HfO₂, less this stack's.", "check_against_measurements": "This method missed its check: for six elements, differences between mean shifts were 0.32 V off, where 0.25 was allowed and predicting no change gives 0.44. That supports a large change's direction, and not its size. The other quantities are unchecked. No measured shift was compared for B. No measured shift was compared for Bi.", "limits": "There is no silicon channel, gate metal or fixed charge, and the layer was put at the interface by hand. The potentials have no explicit long-range electrostatics. PET-MAD's energies favour large dipoles more than r²SCAN's do, so it probably exaggerates differences between layers. The slab's free faces can set its gap. The melt's height is fixed by an assumed volume for each oxide, which the added thickness mostly repeats.", "note": "This is one small glass. Its step scatters from glass to glass by 0.6 to 1.2 V, depending on the layer, so only the mean of many is a prediction. A state's shares are as the DFT code divides it among the atoms, and another division would give other shares.", "zero_of_the_shifts": "The blank only adds HfO₂ to HfO₂, which should shift nothing, yet its vacuum step lies 0.26 ± 0.05 V from that of the stack with no layer, for an unknown cause. So the zero of these shifts is unsure by about that much, and those from the blank were mostly more negative than the measured ones.", "threshold_shift_of_all_cells_V": {"mean": -0.601, "standard_error": 0.066, "cells": 128, "mean_from_the_stack_with_no_layer": -0.336}, "r2SCAN": {"vacuum_step_hafnia_less_silica_eV": -0.836, "slab_gap_eV": 3.988, "highest_filled_state_shares": {"Si": 0.0, "O": 0.86, "Hf": 0.02, "Bi": 0.11, "B": 0.01}, "lowest_empty_state_shares": {"Si": 0.01, "O": 0.44, "Hf": 0.19, "Bi": 0.36, "B": 0.01}, "threshold_shift_V": -0.764, "largest_force_left_eV_per_angstrom": 0.11, "dopants": {"B": {"effective_coordination_number": 2.71, "oxygen_bond_angstrom": 1.341, "share_of_its_oxygens_on_Si": 0.0, "share_of_its_oxygens_on_Hf": 0.73}, "Bi": {"effective_coordination_number": 3.51, "oxygen_bond_angstrom": 2.16, "share_of_its_oxygens_on_Si": 0.31, "share_of_its_oxygens_on_Hf": 0.54}}, "Si_O_Si_bridges": 46, "oxygens_on_one_Si": 4, "O_O_bonds": 0}, "structure_from_the_learned_potentials": {"cell_angstrom": [10.5, 10.5, 29.0], "elements": "Si Si Si Si O Si O O O O O O O O Si O Si O O O O Si Si O Si O Si Si O Si O Si O O Si O O Si Si O Si O O O Si O Si O O O O O O O O Si O O O Si O O O O O O Si O O O Si O O O O Hf Hf Hf O O Hf O Hf O Hf O O Hf O O Hf Hf O O Hf Hf O O Hf Hf O O O O Hf O O Hf O Hf O O Hf O O O O O O O Hf O O O O Hf Hf O O O O O Hf Hf O O O O O O O O Hf Hf Bi O O B B B B Bi O Bi O O Bi O O O O O O O", "tags": "10110101010010101001100110010000001010010001110011011111001011010101111012222222211112211112212111111122111221212121221211121121221112221212222211111111111111111111", "positions_angstrom": [[5.944, 0.081, 13.188], [0.029, 0.477, 6.155], [4.374, 1.132, 10.873], [1.472, 1.073, 9.829], [0.359, 4.674, 5.516], [9.534, 2.575, 10.869], [9.82, 3.483, 7.538], [9.08, 1.238, 11.653], [0.684, 6.24, 7.726], [7.019, 10.39, 11.986], [0.181, 1.954, 5.504], [3.672, 9.9, 7.808], [10.212, 7.583, 9.94], [10.15, 7.222, 5.527], [4.549, 3.821, 9.476], [7.643, 7.976, 5.605], [10.298, 6.186, 9.078], [6.54, 6.491, 7.403], [8.519, 3.264, 5.235], [5.029, 10.474, 9.933], [1.236, 8.448, 11.997], [5.299, 6.483, 8.415], [2.772, 0.63, 7.206], [3.171, 4.121, 10.264], [8.456, 10.267, 11.322], [7.267, 3.893, 7.458], [9.726, 9.904, 8.676], [2.972, 5.058, 11.583], [4.418, 3.445, 7.907], [9.18, 8.419, 6.032], [9.658, 9.838, 5.356], [4.358, 3.107, 6.336], [4.987, 6.878, 5.324], [2.139, 1.494, 8.434], [0.172, 4.998, 11.749], [1.559, 10.446, 6.364], [3.675, 1.959, 16.065], [0.732, 6.16, 6.096], [6.57, 6.749, 5.815], [5.21, 7.967, 9.078], [3.713, 6.039, 5.987], [9.44, 8.628, 7.651], [3.912, 6.239, 7.591], [5.073, 2.514, 10.324], [4.249, 9.275, 9.189], [4.212, 5.127, 12.586], [8.556, 4.02, 8.412], [9.779, 0.637, 7.6], [4.702, 0.798, 12.422], [10.059, 6.415, 12.268], [2.232, 6.563, 5.594], [0.481, 2.258, 10.266], [5.428, 5.238, 9.489], [9.227, 9.003, 12.0], [8.476, 3.096, 9.748], [10.294, 7.87, 11.564], [7.074, 5.351, 5.164], [8.817, 5.601, 8.735], [9.64, 3.757, 12.0], [9.993, 3.36, 5.927], [0.377, 5.098, 10.134], [2.735, 1.053, 10.847], [3.708, 4.437, 5.639], [0.578, 10.197, 9.594], [3.584, 1.677, 6.247], [1.605, 4.618, 12.375], [7.146, 3.866, 5.833], [2.649, 6.502, 10.905], [2.984, 8.884, 10.1], [8.477, 10.037, 9.711], [2.697, 8.02, 11.43], [5.812, 2.971, 5.603], [0.71, 0.219, 20.055], [0.727, 6.689, 23.783], [7.73, 6.689, 23.776], [4.23, 0.07, 22.305], [5.979, 2.735, 23.406], [7.729, 0.072, 22.307], [5.979, 4.205, 22.013], [9.481, 6.734, 21.82], [9.478, 2.734, 23.412], [7.557, 8.115, 19.813], [4.237, 9.572, 18.297], [4.178, 2.896, 20.137], [2.479, 6.964, 19.691], [5.98, 6.733, 21.82], [9.48, 4.206, 22.022], [4.193, 4.344, 18.699], [1.238, 8.448, 19.647], [4.219, 5.64, 20.234], [5.544, 1.444, 16.349], [7.73, 5.32, 22.302], [7.725, 3.882, 23.833], [6.106, 5.388, 18.504], [0.73, 5.322, 22.308], [9.261, 2.09, 19.7], [4.169, 0.319, 20.114], [9.389, 3.84, 18.423], [7.472, 4.029, 17.706], [2.467, 1.694, 19.721], [2.522, 3.184, 18.27], [1.322, 1.62, 16.363], [2.476, 1.486, 21.823], [2.478, 9.458, 22.022], [7.88, 9.654, 18.561], [4.747, 9.952, 16.216], [3.769, 8.158, 12.607], [0.727, 0.072, 22.308], [5.981, 1.482, 21.822], [5.919, 7.095, 19.627], [2.475, 6.736, 21.824], [5.993, 0.436, 18.188], [4.229, 5.321, 22.304], [9.489, 2.319, 14.979], [4.231, 6.687, 23.778], [0.485, 5.142, 16.607], [9.478, 9.457, 22.016], [4.23, 3.88, 23.831], [6.285, 1.071, 14.43], [5.98, 9.454, 22.016], [5.884, 1.747, 19.761], [7.724, 0.479, 20.16], [2.684, 5.647, 18.162], [0.728, 1.44, 23.783], [2.934, 8.32, 17.427], [6.323, 8.568, 15.839], [2.479, 2.734, 23.408], [2.873, 0.673, 17.926], [7.728, 9.131, 23.833], [0.726, 9.132, 23.834], [8.962, 1.21, 17.941], [7.449, 3.062, 19.75], [0.875, 4.376, 18.531], [2.478, 7.985, 23.41], [4.23, 9.129, 23.832], [0.729, 3.882, 23.836], [9.839, 9.338, 18.615], [7.729, 1.439, 23.782], [4.211, 8.158, 19.794], [4.228, 1.438, 23.777], [2.479, 4.207, 22.019], [9.478, 1.485, 21.826], [5.979, 7.983, 23.406], [9.478, 7.983, 23.406], [2.974, 8.507, 15.337], [4.644, 7.202, 15.163], [5.926, 8.273, 17.862], [2.59, 1.481, 16.763], [7.805, 5.869, 15.24], [1.09, 5.927, 15.841], [0.411, 9.48, 19.425], [5.398, 6.855, 13.155], [8.07, 5.449, 16.504], [9.934, 0.659, 16.088], [0.688, 2.762, 19.877], [5.872, 9.139, 13.878], [7.803, 2.96, 13.996], [7.786, 9.714, 16.501], [0.949, 5.551, 20.11], [7.798, 5.068, 14.142], [6.977, 2.944, 16.016], [7.433, 7.164, 15.019], [1.634, 6.716, 15.029], [5.536, 2.913, 17.961]]}, "structure_after_r2SCAN": {"cell_angstrom": [10.5, 10.5, 29.0], "elements": "Si Si Si Si O Si O O O O O O O O Si O Si O O O O Si Si O Si O Si Si O Si O Si O O Si O O Si Si O Si O O O Si O Si O O O O O O O O Si O O O Si O O O O O O Si O O O Si O O O O Hf Hf Hf O O Hf O Hf O Hf O O Hf O O Hf Hf O O Hf Hf O O Hf Hf O O O O Hf O O Hf O Hf O O Hf O O O O O O O Hf O O O O Hf Hf O O O O O Hf Hf O O O O O O O O Hf Hf Bi O O B B B B Bi O Bi O O Bi O O O O O O O", "tags": "10110101010010101001100110010000001010010001110011011111001011010101111012222222211112211112212111111122111221212121221211121121221112221212222211111111111111111111", "positions_angstrom": [[5.949, 0.136, 13.184], [0.029, 0.477, 6.155], [4.355, 1.136, 10.877], [1.463, 1.085, 9.828], [0.359, 4.674, 5.516], [9.545, 2.583, 10.856], [9.82, 3.483, 7.538], [9.124, 1.224, 11.614], [0.684, 6.24, 7.726], [7.016, 10.459, 11.969], [0.181, 1.954, 5.504], [3.672, 9.9, 7.808], [10.216, 7.591, 9.921], [10.15, 7.222, 5.527], [4.538, 3.831, 9.476], [7.643, 7.976, 5.605], [10.3, 6.184, 9.078], [6.54, 6.491, 7.403], [8.519, 3.264, 5.235], [5.008, 10.468, 9.947], [1.217, 8.473, 11.988], [5.299, 6.483, 8.415], [2.772, 0.63, 7.206], [3.177, 4.149, 10.282], [8.442, 10.282, 11.294], [7.267, 3.893, 7.458], [9.726, 9.904, 8.676], [2.971, 5.075, 11.612], [4.418, 3.445, 7.907], [9.18, 8.419, 6.032], [9.658, 9.838, 5.356], [4.358, 3.107, 6.336], [4.987, 6.878, 5.324], [2.139, 1.494, 8.434], [0.172, 5.005, 11.744], [1.559, 10.446, 6.364], [3.705, 2.059, 16.031], [0.732, 6.16, 6.096], [6.57, 6.749, 5.815], [5.203, 7.972, 9.07], [3.713, 6.039, 5.987], [9.44, 8.628, 7.651], [3.912, 6.239, 7.591], [5.051, 2.513, 10.31], [4.234, 9.272, 9.194], [4.205, 5.164, 12.617], [8.556, 4.02, 8.412], [9.779, 0.637, 7.6], [4.686, 0.817, 12.424], [10.056, 6.425, 12.254], [2.232, 6.563, 5.594], [0.491, 2.292, 10.24], [5.433, 5.236, 9.481], [9.183, 8.989, 11.948], [8.47, 3.092, 9.743], [10.285, 7.876, 11.545], [7.074, 5.351, 5.164], [8.817, 5.601, 8.735], [9.644, 3.762, 11.984], [9.993, 3.36, 5.927], [0.381, 5.103, 10.131], [2.718, 1.048, 10.851], [3.708, 4.437, 5.639], [0.567, 10.21, 9.596], [3.584, 1.677, 6.247], [1.598, 4.627, 12.385], [7.146, 3.866, 5.833], [2.636, 6.516, 10.931], [2.959, 8.877, 10.085], [8.456, 10.047, 9.682], [2.685, 8.038, 11.434], [5.812, 2.971, 5.603], [0.68, 0.366, 20.025], [0.724, 6.826, 23.769], [7.728, 6.825, 23.762], [4.227, 0.206, 22.291], [5.976, 2.871, 23.392], [7.727, 0.208, 22.293], [5.976, 4.342, 21.999], [9.479, 6.87, 21.806], [9.476, 2.87, 23.398], [7.536, 8.23, 19.816], [4.238, 9.68, 18.29], [4.202, 3.024, 20.115], [2.476, 7.08, 19.684], [5.978, 6.869, 21.806], [9.477, 4.342, 22.008], [4.207, 4.457, 18.675], [1.304, 8.622, 19.619], [4.212, 5.758, 20.21], [5.564, 1.526, 16.335], [7.727, 5.456, 22.289], [7.723, 4.019, 23.819], [6.142, 5.48, 18.518], [0.727, 5.458, 22.294], [9.296, 2.19, 19.692], [4.182, 0.438, 20.102], [9.413, 3.939, 18.424], [7.496, 4.11, 17.704], [2.487, 1.829, 19.709], [2.538, 3.299, 18.258], [1.348, 1.697, 16.359], [2.473, 1.622, 21.809], [2.476, 9.594, 22.008], [7.891, 9.752, 18.56], [4.76, 10.038, 16.189], [3.772, 8.205, 12.593], [0.725, 0.208, 22.295], [5.978, 1.619, 21.809], [5.91, 7.199, 19.61], [2.473, 6.873, 21.811], [6.01, 0.521, 18.17], [4.227, 5.457, 22.29], [9.551, 2.267, 14.908], [4.228, 6.823, 23.764], [0.552, 5.143, 16.538], [9.476, 9.593, 22.003], [4.227, 4.016, 23.817], [6.291, 1.137, 14.413], [5.977, 9.591, 22.002], [5.9, 1.855, 19.745], [7.73, 0.588, 20.144], [2.688, 5.776, 18.141], [0.726, 1.576, 23.77], [2.922, 8.459, 17.391], [6.343, 8.644, 15.844], [2.476, 2.87, 23.395], [2.923, 0.807, 17.918], [7.725, 9.267, 23.819], [0.723, 9.268, 23.82], [8.983, 1.305, 17.928], [7.465, 3.158, 19.734], [0.886, 4.489, 18.522], [2.475, 8.121, 23.396], [4.227, 9.265, 23.818], [0.727, 4.019, 23.822], [9.849, 9.433, 18.609], [7.727, 1.576, 23.768], [4.214, 8.272, 19.779], [4.226, 1.574, 23.764], [2.477, 4.343, 22.006], [9.476, 1.622, 21.812], [5.977, 8.119, 23.392], [9.476, 8.12, 23.392], [2.991, 8.604, 15.314], [4.64, 7.267, 15.172], [5.912, 8.353, 17.842], [2.626, 1.589, 16.742], [7.819, 5.91, 15.222], [1.13, 5.979, 15.8], [0.428, 9.616, 19.407], [5.397, 6.899, 13.178], [8.111, 5.508, 16.488], [9.999, 0.685, 16.119], [0.714, 2.9, 19.88], [5.889, 9.191, 13.864], [7.858, 2.985, 14.008], [7.802, 9.787, 16.486], [0.943, 5.692, 20.085], [7.85, 5.101, 14.132], [7.055, 2.978, 16.025], [7.394, 7.197, 15.014], [1.618, 6.827, 15.01], [5.543, 3.009, 17.928]]}, "run_times": ["melt and quench of 2 cells with the learned potential PET-MAD, 64 runs (164 atoms): 2,165 to 8,249 s each on 4 vCPUs (AMD EPYC, Intel Xeon).", "r²SCAN relaxation, 128 runs (164 atoms): 113 to 926 s each on 16 vCPUs (AMD EPYC, Intel Xeon).", "HSE06 single point, 4 runs (164 atoms): 850 to 1,168 s each on 16 vCPUs (Intel Xeon)."]}